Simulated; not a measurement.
{"formula": "Tl2CeS2Br2", "space_group": "I4/mmm", "property": "effective masses", "method": {"name": "r²SCAN+rVV10 without spin–orbit coupling or phonons, as the bare bands' conductivity masses, averaged over each edge's carriers at 300 K", "program": "The DFT code and BoltzTraP2 26.3.1"}, "notes": ["A carrier's mass is the harmonic mean over directions.", "The distance to the next band is the least at one k-point, among the states within 0.1 eV of the edge.", "A density-of-states mass gives the effective density of states at 300 K, and can lie under the conductivity mass where a band isn't parabolic.", "Spin–orbit coupling on its heavy atoms can change the masses markedly.", "Values are capped at 50 mₑ. A heavier mass is only rough, and the interpolation's noise can make it far too light.", "Coordinates of k are in the reciprocal axes of the conventional cell.", "The remaining notes are on the crystal's structure and ground state.", "r²SCAN leaves the 4f electron of trivalent Ce at the Fermi level, which can make an insulator a metal. A partly filled 4f shell has several states in r²SCAN, and a calculation can end in one that is up to 0.1 eV per atom above the lowest.", "Without spin–orbit coupling, a narrow gap in r²SCAN+rVV10 of a compound of Sb, Te, Hg or Tl can be too wide as well as too narrow.", "With spin–orbit coupling a gap in r²SCAN+rVV10 is usually too narrow, so it needn't be nearer the real one than the gap without."], "caution": "Some of these results are doubtful; see the notes after them.", "values": {"electron_mass_mₑ": "over 50", "electron_masses_by_direction_mₑ": {"in the ab plane": "over 50", "along c": "over 50"}, "electron_density_of_states_mass_mₑ": 35, "effective_density_of_conduction_states_at_300_K_per_cm3": 5.1e+21, "conduction_bottom_at": "zone-boundary point k = (0.5, 0, 0.5)", "distance_to_the_next_conduction_band_eV": 0.04, "hole_mass_mₑ": 0.64, "hole_masses_by_direction_mₑ": {"in the ab plane": 0.42, "along c": "over 50"}, "hole_density_of_states_mass_mₑ": 1.7, "effective_density_of_valence_states_at_300_K_per_cm3": 5.4e+19, "valence_top_at": "zone-boundary point k = (0.5, 0.5, 0.5)", "distance_to_the_next_valence_band_eV": 0.66}, "structure": {"cell": {"a": 5.292, "c": 16.461}, "sites": [["Tl", "4e", 0, 0, 0.3758], ["Ce", "2a", 0, 0, 0], ["S", "4c", 0, 0.5, 0], ["Br", "4e", 0, 0, 0.1728]], "relaxed_in": "r²SCAN+rVV10", "starting_structure": "a calculated one from the Alexandria database"}, "ground_state": {"method": "r²SCAN+rVV10", "program": "dft", "energy_above_hull_meV_per_atom": 122, "magnetic_order": "none"}, "notes_on_the_results": {"notes": ["Electrons, whose edge lies at the zone-boundary point k = (0.5, 0, 0.5): 80 mₑ in the ab plane and 4000 along c, with a harmonic mean of 120. Their density-of-states mass, with all bands and valleys, is 34.6 mₑ. At the edge's own wavevector, the next band lies 0.08 eV higher. Among the states within 0.1 eV of the edge, that vertical distance falls to about 0.04 eV.", "Holes, whose edge lies at the zone-boundary point k = (0.5, 0.5, 0.5): 0.42 mₑ in the ab plane and over 39000 along c, with a harmonic mean of 0.64. Their density-of-states mass, with all bands and valleys, is 1.66 mₑ. At the edge's own wavevector, the next band lies 0.83 eV lower. Among the states within 0.1 eV of the edge, that vertical distance falls to about 0.66 eV.", "HSE06 puts the conduction bottom at zone-boundary point k = (0.5, 0.5, 0), so the electrons' masses may differ from these.", "HSE06 puts the valence top at zone-boundary point k = (0.5, 0.5, 0), so the holes' masses may differ from these.", "The conduction band may be cerium's 4f, which r²SCAN misplaces.", "The remaining notes are on the crystal's structure and ground state.", "Its Ce comes out tetravalent, with no moment, which is doubtful in a compound without N, O, F or Cl: in our tests Ce was trivalent in all 30 such compounds that had a gap and a measured structure, though most of their formulas ask for that. So the real crystal, if it exists, may have moments on Ce, and then a narrower gap or none, whatever the method's usual error."], "on_the_method": {"known_error": "We have no test on bands as narrow as its electrons', whose masses depend strongly on the functional, and whose real carriers often hop as small polarons."}}, "run_times": {"this_property": ["r²SCAN+rVV10 single point with band energies, 3 runs (7 atoms, 100 k-points): from 9 s (bands at 30 k-points) to 15 s (bands at 82 k-points) on 4 vCPUs (Intel Xeon), summing to 34 s.", "r²SCAN+rVV10 single point with band energies, 4 runs (7 atoms, 100 k-points): from 5 s to 14 s (both of those: bands at 320 k-points) on 16 vCPUs, summing to 35 s.", "BoltzTraP2, band interpolation and Boltzmann transport (7 atoms, 8 bands, 338 irreducible k-points): 10 s on 4 vCPUs (AMD EPYC).", "Together these used 12 vCPU-minutes."]}}